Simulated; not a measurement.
{"formula": "WFeP8", "space_group": "P-31c", "property": "optical response and colour of a metal", "method": {"name": "r²SCAN", "program": "dft", "known_error": "In our tests on 21 metals, its reflectance near 633 nm missed the measured one by 4 percentage points in the median, but by 19 to 28 in copper, TiN and AuAl₂, and in an earlier test by 38 in VN."}, "notes": ["The spectrum is that of independent particles, without local fields or spin–orbit coupling. The free electrons' damping isn't calculated, but taken as 0.1 eV. The transitions between bands are smeared by 0.1 eV, and their lifetimes, which would smooth peaks and dips, are left out.", "A reflectance is a flat surface's at normal incidence, and the colour is that of its mirror reflection in daylight. They and ε are means over polarisations. The film is free-standing and has that mean ε, and the sunlight is AM1.5G. The sphere is far smaller than the wavelength, and a value for a range is a mean over photon energy. The dip is the lowest clear local minimum from 390 to 750 nm, and its place is only rough.", "The remaining notes are on the crystal's structure and ground state.", "r²SCAN puts the magnetic metals Cr, Fe and Co too low in energy beside many of their compounds, so one that has been made can seem unstable, most of all where that element is among its competing phases."], "caution": "Some of these results are doubtful; see the notes after them.", "values": {"unscreened_plasma_energy_of_free_electrons_eV": null, "polarisation_of_plasmon_and_onset": "none, as they are those of the mean ε", "lowest_plasmon_eV": null, "interband_onset_eV": null, "reflectance_percent": {"450 nm": 48, "550 nm": 46, "633 nm": 46, "650 nm": 46}, "permittivity_at_633_nm": {"ε1": 18, "ε2": 15}, "dip_in_reflectance": {"wavelength_nm": 520, "reflectance_percent": 45}, "interband_ε2": {"0.5 eV": 16, "0.75 eV": 16, "1 eV": 9.7, "1.25 eV": 10, "1.5 eV": 17, "2 eV": 15, "3 eV": 20, "5 eV": 23}, "colour_CIELAB": {"L*": 73, "a*": 2, "b*": -2, "C*": 2}, "sunlight_absorbed_by_an_opaque_piece_percent": 53, "daylight_through_a_10_nm_film_percent": 24, "width_of_hyperbolic_range_eV": 0.0, "absorption_of_a_small_sphere_in_water_um2_per_um3": {"400 to 700 nm": 6.1, "700 to 1350 nm": 2.3}, "mean_interband_ε2_from_800_to_2500_nm": 13}, "structure": {"cell": {"a": 6.168, "c": 8.731}, "sites": [["W", "2c", "1/3", "2/3", 0.25], ["Fe", "2b", 0, 0, 0], ["P", "4f", "1/3", "2/3", 0.5347], ["P", "12i", 0.0432, 0.3135, 0.6484]], "relaxed_in": "r²SCAN", "starting_structure": "a guess, made by putting other elements into another crystal's structure, and relaxing or resizing it with learned potentials"}, "ground_state": {"method": "r²SCAN", "program": "dft", "energy_above_hull_meV_per_atom": 66, "magnetic_order": "none"}, "notes_on_the_results": {"notes": ["In this method it is a semimetal, whose few free carriers depend on how the Fermi level is smeared. Their plasma energy comes out about 1.5 eV (1.5 across c and 1.4 along c), which is too rough to count as a value, and the plasmon gets none either.", "Up to 8 eV, the mean ε₂ of the transitions between bands has local peaks of 20 at 0.6 eV, 18 at 1.6 eV and 23 at 4.6 eV. It is already over 1 at 0.3 eV, the lowest energy that is looked at, so no onset is given.", "The absorption of a small sphere of it in water has no strong, clear peak between 0.5 and 5 eV, but rises to 24 μm² per μm³ by 5 eV. The sphere's plasmon needs ε₁ near −3.5 and a small ε₂.", "The remaining notes are on the crystal's structure and ground state.", "The ground state's bands, in r²SCAN, touch or overlap only slightly, and that functional can close a real gap."]}, "run_times": {"this_property": ["r²SCAN single point with independent-particle optics (20 atoms, 245 k-points, 180 bands, k·p interpolation between the k-points): 42 s on 16 vCPUs (AMD EPYC)."]}}